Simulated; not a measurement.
{"formula": "GaAs", "space_group": "F-43m", "property": "point defect", "of": {"defect": "C on As's site"}, "method": {"name": "HSE06 supercell at one k-point, with the atoms relaxed from where r²SCAN left them after a search in PBEsol, and corrected for its size, with r²SCAN's changes of energy in a larger supercell of 128 atoms", "program": "VASP 6.6.1, with our DFT code for the band gap and the permittivities, and pydefect 0.10.1 for the correction", "known_error": "Only two deep acceptors' levels were checked, which were 0.06 and 0.13 eV deeper than measured; those tests had no larger supercell and no relaxation in the hybrid."}, "notes": ["Charges from +1 to −1 were calculated, in a supercell of 54 atoms whose images lie 12.0 Å apart. There, at one mean-value k-point, away from Γ, VASP relaxed six defect structures with PBEsol, and then, with r²SCAN, the best at each charge that the defect held. A relaxation stops, often at its first step in the second functional, once it is predicted to gain under 4 meV more in the first or 8 meV in the second, and that gain is counted. One that runs out of steps may have up to 50 meV left. The size correction (after Kumagai and Oba) uses a static permittivity of 13.6.", "Only the nearest neighbours are listed, so longer bonds may be left out.", "A shallow level's depth isn't the hybrid's own, since the model takes its mass and permittivity from the study in r²SCAN."], "caution": "Some of these results are doubtful; see the notes after them.", "structure": {"cell": {"a": 5.666}, "sites": [["Ga", "4a", 0, 0, 0], ["As", "4c", 0.25, 0.25, 0.25]], "relaxed_in": "r²SCAN", "starting_structure": "a measured one from the Crystallography Open Database"}, "values": {"host_band_gap_eV": 1.35, "stable_charges": [0, -1], "transition_levels": [{"charges": "0/-1", "above_valence_band_eV": 0.03, "below_conduction_band_eV": 1.32, "kind": "shallow acceptor"}]}, "measured": ["Measured on GaAs (cubic, F-43m): defect level above the valence band 26 meV, or 0.026 eV (for C, 298 K, acceptor).", "Measured on GaAs (cubic, F-43m): defect level above the valence band 26 meV (for C, 298 K, acceptor).", "Measured on GaAs (F-43m): defect level above the valence band 26.4 meV (for C, acceptor).", "Measured on GaAs (zincblende, F-43m): defect level above the valence band 0.026 eV (for C, acceptor)."], "ground_state": {"method": "r²SCAN", "program": "our DFT code", "energy_above_hull_meV_per_atom": 0, "magnetic_order": "none"}, "notes_on_the_results": {"notes": ["VASP then relaxed the perfect cell and two of the defect's structures in HSE06, on the same lattice. The perfect cell's atoms hardly moved. The valence-band top is the perfect cell's highest level, moved by r²SCAN's step from its k-point to the true top, and the gap of 1.4 eV is HSE06's by our DFT code.", "With r²SCAN, VASP also relaxed the states that are stable or nearly so in a larger supercell, of 128 atoms whose images lie 16.0 Å apart, and corrected them likewise. That changed their energies by −0.12 eV at −1. HSE06 wasn't run in that cell, and its energies at those charges are given the same changes.", "As the Fermi level rises through the gap, the defect's charge goes from 0 to −1. (0/−1) is shallow: no deeper state of its hole was found, and a hydrogen-like model with a calculated band mass of 0.41 free-electron masses binds it by roughly 0.031 eV. No positive state was found to be stable in the gap.", "Counting from the valence-band top, the study from r²SCAN's energies, in the same gap, has (0/−1) shallow, about 0.031 eV from the valence-band top by a hydrogen-like model.", "At a charge of −1, it has 4 Ga at 2.07 Å, where As had 4 Ga at 2.45 Å.", "In HSE06 some of the charge is in a band at a charge of 0, so that state is left out.", "The defect's own relaxation in HSE06 gained 0.00 eV at −1.", "These further numbers aren't settled. A state at a charge of 0 isn't counted, since some of the charge is in a band. If it is counted, then by HSE06's own states, at 0 and −1, (0/−1) lies 0.02 eV above the valence-band top. The energy of so spread a hole depends on the cell. At its one k-point, the perfect crystal's highest filled level lies 0.14 eV below the valence-band top, and the hole gains up to 0.11 eV by exchange with itself.", "The remaining notes are on the crystal's structure and ground state.", "At its size, the gap in r²SCAN is typically 20 to 40% too narrow, by our tests, and can be under half the real one."]}, "run_times": {"this_property": ["Our DFT code, r²SCAN single point (2 atoms, 6×6×6 k-mesh): 3 s on 4 vCPUs (AMD EPYC).", "Our DFT code, HSE06 single point with band energies (2 atoms, 7×7×7 k-mesh, bands at 1 k-point): 8 s on 16 vCPUs (AMD EPYC).", "Our DFT code, r²SCAN single point with band energies (2 atoms, 7×7×7 k-mesh, bands at 4 k-points): 4 s on 4 vCPUs (AMD EPYC).", "Our DFT code, r²SCAN DFPT Γ-point phonons, permittivity and Born charges with their ground state (2 atoms, 8×8×8 k-mesh, 8×8×8 k-mesh for the density and further k-points of its own for the field's response): 16 s on 4 vCPUs (Intel Xeon).", "pydefect, finite-size charge corrections, 7 runs: 2 s each on 4 vCPUs (AMD EPYC), summing to 14 s.", "Its runs, timed or not, include those on the perfect crystal, and the semilocal search for the defect's structures."]}}